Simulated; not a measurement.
{"formula": "ScSi", "space_group": "Cmcm", "property": "relaxed structure and ground state", "method": {"name": "BEEF-vdW", "program": "VASP 6.6.1", "in_general": "The crystal is relaxed with density functional theory in VASP, a plane-wave PAW code, using BEEF-vdW, a nonlocal van der Waals functional that was trained on molecules, solids and surfaces, with spin. DFT starts from a learned potential's guess (PET-MAD or PET-OMat) where that lies near the starting structure, and from the starting structure too where the guess goes far. A few collinear magnetic orders are tried wherever a moment survives, and the relaxation keeps the starting symmetry unless such an order lowers it. All this is at 0 K, for perfectly ordered crystals, without zero-point energy, spin–orbit coupling or a Hubbard U. VASP gives the energies, forces and stresses, and our own optimiser moves the atoms and the cell, with the stress corrected for the finite cutoff."}, "values": {"volume_Å3_per_atom": 17.99, "density_g_per_cm3": 3.37, "formation_energy_eV_per_atom": -0.813, "band_gap_eV": 0.0, "magnetic_order": "none"}, "structure": {"cell": {"a": 3.984, "b": 9.879, "c": 3.658}, "sites": [["Sc", "4c", 0, 0.139, 0.25], ["Si", "4c", 0, 0.4187, 0.25]], "relaxed_in": "BEEF-vdW", "starting_structure": "a calculated one from the Materials Project", "before_relaxation": {"space_group": "Cmcm", "cell": {"a": 3.994, "b": 9.907, "c": 3.667}, "sites": [["Sc", "4c", 0, 0.1392, 0.25], ["Si", "4c", 0, 0.4194, 0.25]]}}, "notes_on_the_results": {"notes": ["Relaxed ScSi: space group Cmcm, 4 atoms in the primitive cell, 17.99 Å³ per atom, 3.37 g/cm³", "Neighbours: Sc has 7 Si (5 at 2.76 and 2 at 2.95 Å) and 8 Sc (2 at 3.30, 4 at 3.48 and 2 at 3.66 Å). Si has 2 Si at 2.43 Å (97° apart) and 7 Sc (5 at 2.76 and 2 at 2.95 Å).", "Formation energy: −0.813 eV per atom, from hcp Sc (space group P6_3/mmc, ferromagnetic in BEEF-vdW, unlike the real metal) and Si (space group Fd-3m).", "Magnetism: no moments. No lower state came from starting with parallel spins.", "Band gap (BEEF-vdW): none, so it is a metal. The density of states at the Fermi level, averaged over about 0.1 eV, is 0.54 per eV per atom."]}, "run_times": {"this_calculation": ["VASP, BEEF-vdW single point, 3 runs (4 atoms, light settings): from 18 s (75 k-points, spin-polarised) to 30 s (336 k-points, spin-polarised) on 16 vCPUs, summing to 77 s.", "The learned potential PET-OMat, finite-difference Hessian to precondition DFT's relaxation, 2 runs (4 atoms): 8 to 10 s each on 4 vCPUs (AMD EPYC).", "VASP, BEEF-vdW relaxation, 2 runs (4 atoms): 1.8 min (256 k-points, 4 steps) and 4.1 min (1,600 k-points, 3 steps) on 16 vCPUs (AMD EPYC).", "VASP, BEEF-vdW single point with band energies (4 atoms, 648 k-points, bands at 256 k-points): 83 s on 16 vCPUs (AMD EPYC).", "Together these used 2.3 vCPU-hours."]}}